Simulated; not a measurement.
{"formula": "SmRe4Si2", "space_group": "P4_2/mnm", "property": "optical response and colour of a metal", "method": {"name": "r²SCAN", "program": "our DFT code", "known_error": "In our tests on 21 metals, its reflectance near 633 nm missed the measured one by 4 percentage points in the median, but by 19 to 28 in copper, TiN and AuAl₂, and in an earlier test by 38 in VN."}, "notes": ["The spectrum is that of independent particles, without local fields or spin–orbit coupling. The free electrons' damping isn't calculated, but taken as 0.1 eV. The transitions between bands are smeared by 0.1 eV, and their lifetimes, which would smooth peaks and dips, are left out.", "A reflectance is a flat surface's at normal incidence, and the colour is that of its mirror reflection in daylight. They and ε are means over polarisations. The film is free-standing and has that mean ε, and the sunlight is AM1.5G. The sphere is far smaller than the wavelength, and a value for a range is a mean over photon energy. The dip is the lowest clear local minimum from 390 to 750 nm, and its place is only rough.", "The lowest plasmon is taken as the first energy at which ε₁ rises through zero with an ε₂ under 2, or under 5 if that zero is sharp. The strongest peak of energy loss can lie far higher. Over 8 eV ε₁ often grazes zero, so the plasmon can be many eV wide, and another zero could have counted. Its energy hasn't been tested against measurement.", "The remaining notes are on the crystal's structure and ground state.", "A real form can lie above another if it is made at high pressure or temperature. DFT can also misrank two forms, as r²SCAN puts rutile above anatase, and hcp Co above bcc.", "The ground state's values with spin–orbit coupling are our DFT code's without it, plus the changes that VASP finds in r²SCAN, since our DFT code can't add it with our PAW files that hold 4f electrons in the core."], "caution": "The crystal's structure or ground state is in some doubt; see the notes after the results.", "values": {"unscreened_plasma_energy_of_free_electrons_eV": 3.82, "least_unscreened_plasma_energy_over_polarisations_eV": 3.22, "polarisation_of_plasmon_and_onset": "along c", "lowest_plasmon_eV": 19.57, "interband_onset_eV": null, "reflectance_percent": {"450 nm": 53, "550 nm": 49, "633 nm": 49, "650 nm": 49}, "permittivity_at_633_nm": {"ε1": 12, "ε2": 21}, "dip_in_reflectance": {"wavelength_nm": 580, "reflectance_percent": 48}, "interband_ε2": {"0.5 eV": 22, "0.75 eV": 17, "1 eV": 22, "1.25 eV": 20, "1.5 eV": 19, "2 eV": 20, "3 eV": 24, "5 eV": 9.9}, "colour_CIELAB": {"L*": 76, "a*": 0, "b*": -4, "C*": 4}, "sunlight_absorbed_by_an_opaque_piece_percent": 48, "daylight_through_a_10_nm_film_percent": 20, "width_of_hyperbolic_range_eV": 0.0, "absorption_of_a_small_sphere_in_water_um2_per_um3": {"400 to 700 nm": 8.2, "700 to 1350 nm": 4.7}, "mean_interband_ε2_from_800_to_2500_nm": 19}, "structure": {"cell": {"a": 7.407, "c": 4.125}, "sites": [["Sm", "2a", 0, 0, 0], ["Re", "8i", 0.1576, 0.5929, 0], ["Si", "4f", 0.2903, 0.2903, 0]], "relaxed_in": "r²SCAN", "starting_structure": "a calculated one from the Materials Project"}, "ground_state": {"method": "r²SCAN", "program": "our DFT code", "energy_above_hull_meV_per_atom": 18, "magnetic_order_without_4f_moments": "none"}, "notes_on_the_results": {"notes": ["Our DFT code found the electrons' ground state again for the spectrum, with its own PAW datasets, at the structure that an earlier build had relaxed. The spectrum's ε₁ includes, at each photon energy, the part from the empty bands above those that are summed, and from the atoms' cores where their datasets allow that.", "The free electrons' plasma energy is 3.82 eV (3.2 across c and 4.8 along c). The plasmon is given for light polarised along c, where the crystal conducts best. That polarisation's ε₁ first rises through zero at 1.13 eV, but with an ε₂ of 18 that is too damped to count as a plasmon. The lowest zero that is sharp, or has little loss, is the plasmon at 19.57 eV.", "Up to 8 eV, the mean ε₂ of the transitions between bands has a local peak of 25 at 2.8 eV. For light polarised along c, the ε₂ of the transitions between bands is already over 1 at 0.3 eV, the lowest energy that is looked at, so no onset is given. A clear window, in which it stays under 1 just above the plasmon, is looked for only where the plasmon lies under 5 eV.", "At 633 nm, depending on the polarisation, it reflects 52% across c and 44% along c, a contrast of 8 points.", "The absorption of a small sphere of it in water has no strong, clear peak between 0.5 and 5 eV, but rises to 49 μm² per μm³ by 5 eV. The sphere's plasmon needs ε₁ near −3.5 and a small ε₂.", "From 4.73 eV to 7.12 eV, ε₁ is negative for one polarisation and positive for another, and that is the widest of several such stretches. But to count as hyperbolic it has to be larger in size than ε₂ in both, and no such range is 0.05 eV wide. Within that stretch it comes nearest at 6.23 eV, where ε is −1.7 + 7.2i across c and 1.9 + 7.9i along c.", "The 4f electrons of Sm are held in the core, so their absorption is missing.", "The remaining notes are on the crystal's structure and ground state.", "The crystal lies 18 meV per atom above another structure of this formula, one built by analogy with a form of NdRe₄Si₂, in space group Pnnm.", "Sm is calculated as trivalent, with its 4f electrons held in the core, so their moment and levels are left out. For the structure and ground state, its PAW file is pslibrary's, regenerated with an added f projector that was set by agreement with VASP."]}, "run_times": {"this_property": ["Our DFT code, r²SCAN single point with independent-particle optics (14 atoms, 252 k-points, 121 empty bands, k·p interpolation between 63 of the k-points): 56 s on 16 vCPUs (Intel Xeon)."]}}